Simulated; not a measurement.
{"formula": "Sr4N2IBr", "space_group": "R-3m", "property": "band gap", "method": {"name": "HSE06, without phonons or spin–orbit coupling, but for the values that name the coupling", "program": "dft", "known_error": "In our tests on 150 semiconductors to which it gave 1 to 4 eV, HSE06 missed the measured gap by 0.3 eV on average, and was up to about 1 eV too narrow in ionic ones."}, "notes": ["The change that spin–orbit coupling makes to the gap is from HSE06 made self-consistent with it.", "Coordinates of k are in the reciprocal axes of the conventional cell."], "values": {"band_gap_eV": 2.88, "gap_type": "direct", "valence_top_at": "zone-boundary point k = (0, 0.5, 1)", "conduction_bottom_at": "zone-boundary point k = (0, 0.5, 1)", "least_direct_gap_eV": 2.88, "band_gap_with_spin_orbit_eV": 2.87, "least_direct_gap_with_spin_orbit_eV": 2.87}, "structure": {"cell": {"a": 3.955, "c": 44.92}, "sites": [["Sr", "6c", 0, 0, 0.1156], ["Sr", "6c", 0, 0, 0.3901], ["N", "6c", 0, 0, 0.2471], ["I", "3a", 0, 0, 0], ["Br", "3b", 0, 0, 0.5]], "relaxed_in": "r²SCAN+rVV10", "starting_structure": "a calculated one from the Materials Project"}, "ground_state": {"method": "r²SCAN+rVV10", "program": "dft", "energy_above_hull_meV_per_atom": 2, "band_gap_eV": 2.2, "band_gap_with_spin_orbit_eV": 2.19, "magnetic_order": "none"}, "run_times": {"this_property": ["HSE06 single point with band energies, 2 runs (8 atoms): 6 s (25 k-points, bands at 1 k-point) and 25 s (64 k-points, bands at 2 k-points) on 16 vCPUs (AMD EPYC).", "HSE06+SOC single point with band energies (8 atoms, 25 k-points, bands at 1 k-point): 45 s on 16 vCPUs (Intel Xeon 6975P-C).", "Together these used 20 vCPU-minutes."]}}